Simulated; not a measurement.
{"formula": "Nb2CSb2", "space_group": "R-3m", "property": "one free layer's structure and bands, and the energy to peel it off the crystal", "method": {"name": "r²SCAN+rVV10", "program": "dft", "known_error": "In our tests its exfoliation energies lay within the wide scatter of measurements for three crystals and 35% under the one measurement for a fourth, and of gapless layers only graphene has been compared, whose work function it put 0.3 eV too low."}, "notes": ["The layer's values leave out spin–orbit coupling.", "The layer was relaxed with about 14 Å of vacuum between its images, keeping its symmetry, and wasn't tested for distortions or unstable vibrations. Its cell is converged to about 0.3% by its stress, with any steps made between relaxations in fixed cells.", "The space group and the ground state are the bulk crystal's, as are the sizes of the errors in the later notes, though their warnings about the method hold for the layer too."], "caution": "Some of these results are doubtful; see the notes after them.", "structure": {"free_layer": {"layer_group_in_its_standard_setting": "p-3m1", "cell": {"a": 3.248, "b": 3.248, "gamma": 120.0}, "columns": ["element", "x", "y", "height_Å"], "atoms": [["Nb", 0.6667, 0.3333, -1.151], ["Nb", 0.3333, 0.6667, 1.151], ["C", 0.0, 0.0, 0.0], ["Sb", 0.3333, 0.6667, -3.474], ["Sb", 0.6667, 0.3333, 3.474]], "relaxed_in": "r²SCAN+rVV10"}, "bulk_crystal": {"cell": {"a": 3.248, "c": 32.542}, "sites": [["Nb", "6c", 0, 0, 0.3687], ["C", "3a", 0, 0, 0], ["Sb", "6c", 0, 0, 0.2265]], "relaxed_in": "r²SCAN+rVV10", "starting_structure": "a calculated one, made by putting other elements into a structure from the Materials Project or the Crystallography Open Database and relaxing it with the learned potential PET-OMat"}}, "values": {"exfoliation_energy_meV_per_Å2": 23.4, "exfoliation_energy_meV_per_atom": 43, "exfoliation_energy_from_a_better_stacking_meV_per_Å2": 28.2, "layer_band_gap_eV": 0.0, "layer_states_at_fermi_level_per_eV_per_atom": 0.42, "layer_work_function_eV": 4.76, "layer_magnetic_order": "none", "layer_thickness_between_outermost_nuclei_Å": 6.95, "layer_strain_when_freed_percent": 0.0, "layer_spacing_in_the_crystal_Å": 10.85, "shortest_contact_between_layers_Å": 4.32}, "ground_state": {"method": "r²SCAN+rVV10", "program": "dft", "energy_above_hull_meV_per_atom": 85, "magnetic_order": "none"}, "notes_on_the_results": {"notes": ["By an estimate from runs of rigid layers, the crystal would gain 4.7 meV/Å² by sliding its layers to another stacking.", "The shortest contact between the crystal's layers is Sb–Sb, which may be partly a chemical bond, unlike those in the van der Waals crystals of our tests."]}, "run_times": {"this_property": ["r²SCAN+rVV10 single point, 9 runs (5 atoms): from 9 s (289 k-points, cell with vacuum) to 28 s (1,734 k-points) on 4 vCPUs (AMD EPYC), summing to 2.4 min.", "r²SCAN+rVV10 single point (5 atoms, 1,734 k-points): 20 s on 16 vCPUs (AMD EPYC).", "r²SCAN+rVV10 relaxation in a fixed cell, 2 runs (5 atoms, 289 k-points, cell with vacuum): 6 s (4 steps) and 7 s (3 steps) on 16 vCPUs (AMD EPYC).", "r²SCAN+rVV10 single point with band energies (5 atoms, 289 k-points, bands at 172 k-points, cell with vacuum): 6 s on 16 vCPUs (AMD EPYC).", "Together these used 20 vCPU-minutes."]}}